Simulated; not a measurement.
{"formula": "Na4ScPa3Se8", "space_group": "R-3m", "property": "magnetic ground state among collinear orders", "method": {"name": "r²SCAN+rVV10", "program": "dft", "known_error": "On compounds of Ce, Yb and the actinides in our tests, it told rightly whether a magnet has a net moment or is an antiferromagnet in 29 of 41, and gave moments to 30 of 43 that have no magnetic order. Its competing phases and elements may have used any of our builds. Put on one zero, their energies agreed within 0.13 meV per atom in nine of ten, but about one magnetic run in fifty ended in another state."}, "notes": ["The moments are spins alone, and a site's is that within a sphere whose radius is about 0.4 of its atom's shortest bond.", "The values with spin–orbit coupling rest on a further run, with no atom moved and the spins started along c. All the others leave it out.", "Few compounds of Pa have been made, so a missing competing phase is likelier than usual.", "A partly filled 5f shell has several states in r²SCAN, and a calculation can end in one that is up to 0.1 eV per atom above the lowest, with another gap and another ranking of the magnetic orders.", "The moments on protactinium are the spins alone, without the orbital moment, which opposes the spin and is usually as large or larger. The real moments on protactinium, and their order, may be quite different, or they may vanish.", "r²SCAN puts the filled 5f levels of protactinium too high and the empty ones too low, so the real gap may be much wider than r²SCAN's."], "caution": "Some of these results are doubtful; see the notes after them.", "values": {"magnetic_order": "antiferromagnetic", "kind_of_order_is_decided_in_this_method": true, "net_moment_μB_per_formula_unit": 0.0, "site_moments_μB": {"Sc": [0.19, -0.19], "Pa": [1.28, -1.28]}, "with_spin_orbit": {"sizes_of_spin_moments_μB": {"Sc": 0.2, "Pa": 1.2}}, "without_it_on_the_same_k_points": {"sizes_of_spin_moments_μB": {"Sc": 0.19, "Pa": 1.28}}, "list_of_orders": [{"order": "the ground state's order (spins opposed in none of the Pa–Pa pairs at 4.03 Å, none at 6.99 Å and all at 7.43 Å)", "energy_meV_per_magnetic_atom": -9.7}, {"order": "parallel spins", "energy_meV_per_magnetic_atom": 0}, {"order": "spins opposed in 2/3 of the Pa–Pa pairs at 4.03 Å, 2/3 at 6.99 Å and 1/3 at 7.43 Å", "energy_meV_per_magnetic_atom": 147}, {"order": "spins opposed in 2/3 of the Pa–Pa pairs at 4.03 Å, 2/3 at 6.99 Å and 2/3 at 7.43 Å", "energy_meV_per_magnetic_atom": 152}]}, "structure": {"cell": {"a": 8.069, "c": 21.166}, "sites": [["Na", "3a", 0, 0, 0], ["Na", "9e", 0.5, 0, 0], ["Sc", "3b", 0, 0, 0.5], ["Pa", "9d", 0.5, 0, 0.5], ["Se", "6c", 0, 0, 0.2495], ["Se", "18h", 0.1592, 0.8408, 0.5781]], "relaxed_in": "r²SCAN+rVV10", "starting_structure": "a calculated one from the Alexandria database"}, "ground_state": {"method": "r²SCAN+rVV10", "program": "dft", "energy_above_hull_meV_per_atom": 28}, "notes_on_the_results": {"notes": ["By their coarse meshes of k-points, the list's energies can be several meV off.", "Spins are parallel out to 6.99 Å, and opposed in all of the Pa–Pa pairs at 7.43 Å and in none at 8.07 Å. The spins form alternating (001) layers, 7.1 Å apart.", "This is the lowest state found from six collinear starts. The list's distances and energies, per Pa, are from rougher runs with fewer k-points, on the structure relaxed from parallel spins. With the full k-points, and relaxed only where that promised a gain, this state lies 9.9 meV per Pa below parallel spins. Relaxing this order promised next to no gain, so its structure is the one to which the parallel start relaxed. The list leaves out further states, from +158 up.", "The ground state's band edges weren't searched for again with spin–orbit coupling, so its gap with that may be too wide."]}}